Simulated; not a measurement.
{"formula": "CaIrZnSn", "space_group": "C2/m", "property": "plasma frequency and Fermi velocity", "method": {"name": "r²SCAN", "program": "The DFT code and BoltzTraP2 26.3.1", "known_error": "In our tests on 28 metals, its plasma frequencies missed the measured ones by 13% in the median and were mostly too high, most of all in the magnets Fe and FeSn, at 1.7 and 2.6 times the measured."}, "notes": ["BoltzTraP2 interpolated the bands from 2461 irreducible k-points. The sums over the Fermi surface are at 300 K, without spin–orbit coupling. The plasma frequency is Drude's, unscreened. All electrons are taken to have one mean free path λ, which isn't calculated. Correlations that make electrons heavier are left out."], "values": {"plasma_frequency_eV": 4.34, "rms_fermi_velocity_1e5_m_per_s": 5.69, "resistivity_times_mean_free_path_1e-16_ohm_m2": 15.7, "lowest_plasma_frequency_eV": 2.73, "highest_plasma_frequency_eV": 5.12, "resistivity_times_mean_free_path_along_best_axis_1e-16_ohm_m2": 12.2, "resistivity_times_mean_free_path_along_worst_axis_1e-16_ohm_m2": 33.1}, "structure": {"cell": {"a": 10.744, "b": 4.313, "c": 7.295, "beta": 90.58}, "sites": [["Ca", "4i", 0.0668, 0, 0.2646], ["Ir", "4i", 0.2129, 0, 0.751], ["Zn", "4i", 0.3216, 0, 0.446], ["Sn", "4i", 0.3578, 0, 0.0586]], "relaxed_in": "r²SCAN", "starting_structure": "a calculated one from the Open Quantum Materials Database"}, "ground_state": {"method": "r²SCAN", "program": "dft", "energy_above_hull_meV_per_atom": 46, "magnetic_order": "none"}, "notes_on_the_results": {"notes": ["The plasma frequency is 5.12 eV at 7° from c, 4.78 along b and 2.73 at 7° from the normal to the bc plane, with a root mean square of 4.34. On their own k-mesh, these sums have 0.47 states per eV and atom at the Fermi level.", "The resistivity times λ is 12.2 × 10⁻¹⁶ Ω m² at 7° from c, 12.7 along b and 33.1 at 7° from the normal to the bc plane, with a harmonic mean of 15.7."]}, "run_times": {"this_property": ["r²SCAN single point with band energies, 8 runs (8 atoms, 288 k-points): from 11 s (bands at 320 k-points) to 20 s (bands at 1,230 k-points) on 16 vCPUs, summing to 2.1 min.", "BoltzTraP2, band interpolation and Boltzmann transport, 4 runs (8 atoms, 5 bands): from 3 s (148 irreducible k-points) to 23 s (2,461 irreducible k-points) on 4 vCPUs (AMD EPYC), summing to 36 s.", "Together these used 36 vCPU-minutes."]}}